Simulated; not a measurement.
{"formula": "Li5Ni3Co2O10", "space_group": "P-1", "property": "altermagnetism and spin splitting", "method": {"name": "r²SCAN+U (U = 2.4 eV on Ni and 2.3 eV on Co)", "program": "dft", "known_error": "Its classing of a given order agreed with a second analysis for all 137 antiferromagnets in our tests, so it is as sure as the calculated order and structure."}, "notes": ["These values belong to the calculated collinear order, which may well not be the real one, and another order would have others.", "The remaining notes are on the crystal's structure and ground state.", "In our tests on oxides, the gap in r²SCAN with a U missed measured ones by 0.5 eV on average, and was about as often too wide as too narrow.", "r²SCAN+U can choose the wrong magnetic order, or give one to a crystal that really has none."], "caution": "The crystal's structure or ground state is in some doubt; see the notes after the results.", "values": {"is_altermagnet": false, "largest_spin_moment_within_a_sphere_μB": 1.6}, "structure": {"cell": {"a": 4.974, "b": 4.981, "c": 7.533, "alpha": 109.06, "beta": 101.3, "gamma": 100.72}, "sites": [["Li", "1a", 0, 0, 0], ["Li", "2i", 0.1135, 0.2137, 0.7151], ["Li", "2i", 0.2892, 0.5958, 0.0948], ["Ni", "1f", 0.5, 0, 0.5], ["Ni", "2i", 0.1939, 0.3941, 0.3966], ["Co", "2i", 0.3999, 0.8077, 0.8062], ["O", "2i", 0.0752, 0.6167, 0.8426], ["O", "2i", 0.1763, 0.8098, 0.566], ["O", "2i", 0.284, 0.0098, 0.2621], ["O", "2i", 0.3696, 0.1727, 0.9551], ["O", "2i", 0.4489, 0.4317, 0.6578]], "relaxed_in": "r²SCAN+U (U = 2.4 eV on Ni and 2.3 eV on Co)", "starting_structure": "a calculated one from the Materials Project"}, "ground_state": {"method": "r²SCAN+U", "program": "dft", "energy_above_hull_meV_per_atom": 43, "magnetic_order": "antiferromagnetic"}, "notes_on_the_results": {"notes": ["In the calculated order, spins are opposed in all of the Co–Co pairs at 2.77 Å and in all of the Ni2–Ni2 pairs at 2.85 Å. An element's sites are numbered as they come in the structure. The real crystal's pattern can be another.", "It isn't an altermagnet, since a translation takes one spin's atoms to the other's, which makes the two spins' bands the same at every k-point. None of the orders that were searched is one.", "The remaining notes are on the crystal's structure and ground state.", "The crystal's relaxation began in space group P1 with 20 atoms in the primitive cell, and ended within 0.03 Å of the higher symmetry of space group P-1.", "Another structure of this formula, one from the Materials Project in space group P2/m, lies 32 meV per atom below the crystal."]}}